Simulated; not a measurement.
{"material": "amorphous SiO₂/largely crystalline HfO₂ with an oxide layer of 50% Sn and 50% Ti, at 10.9×10¹⁴ cations/cm²", "family": "thinner and thicker dipole layers between amorphous silica and largely crystalline hafnia", "design": {"dopant": "Ti", "codopant": "Sn", "share": 50, "cations": 12}, "added_cations_1e14_per_cm2": {"Sn": 5.44, "Ti": 5.44}, "method": "Learned potentials made this structure. NEP89 quenched the two films, and PET-MAD relaxed them, and then, with every mass set to 25 u, melted the middle of the stack at 5000 K, held it at 3200 K for 4.5 ps, cooled it to 1400 K in 9 ps and then to 100 K, and relaxed it. r²SCAN at 500 eV (PAW, Γ point, dipole correction) then relaxed it for up to 12 steps, towards 0.12 eV/Å. Atoms tagged 0 stayed where the potentials put them, and those tagged 2 moved as one body. The undoped stacks' and crystalline oxides' values were calculated beforehand in the DFT code, with the same PAW files. A threshold shift is the vacuum step of a blank, which is the same stack with a layer of HfO₂, less this stack's. The blank's layer has as many cations as this one. What HSE06 adds to the blank is taken from a blank with eight. No cell was tested for whether bonds still join the silica to the hafnia.", "check_against_measurements": "At this dose the method failed its check. With La, Al and Y, mean shifts from the blank were 0.37 V off, where predicting no shift gives 0.29, though the three came out in the measured order. From the stack with no layer, which wasn't the check's zero, they were 0.20 V off. The measured values were interpolated or scaled from other doses, and the other elements and quantities are unchecked at this one. No measured shift was compared for Sn. Measured with Ti alone, in other stacks: about +0.25 V for 1 nm of its oxide (Maeng et al., Applied Physics Letters 96, 082905, 2010).", "limits": "There is no silicon channel, gate metal or fixed charge, and the layer was put at the interface by hand. The potentials have no explicit long-range electrostatics. PET-MAD's energies favour large dipoles more than r²SCAN's do, so it probably exaggerates differences between layers. The slab's free faces can set its gap. The melt's height is fixed by an assumed volume for each oxide, which the added thickness mostly repeats.", "note": "This is one small glass. Its step scatters from glass to glass by 0.6 to 1.2 V, depending on the layer, so only the mean of many is a prediction. A state's shares are as the DFT code divides it among the atoms, and another division would give other shares.", "zero_of_the_shifts": "The blank only adds HfO₂ to HfO₂, which should shift nothing, yet its vacuum step lies 0.41 ± 0.05 V from that of the stack with no layer, for an unknown cause. So the zero of these shifts is unsure by about that much, and those from the blank were mostly more negative than the measured ones. This layer's mean shift is negative from the blank and positive from the stack with no layer, so the calculation doesn't show which way it moves a threshold.", "threshold_shift_of_all_cells_V": {"mean": -0.137, "standard_error": 0.065, "cells": 120, "mean_from_the_stack_with_no_layer": 0.294}, "r2SCAN": {"vacuum_step_hafnia_less_silica_eV": -1.955, "slab_gap_eV": 3.298, "highest_filled_state_shares": {"Si": 0.0, "O": 0.96, "Hf": 0.04, "Ti": 0.0, "Sn": 0.0}, "lowest_empty_state_shares": {"Si": 0.0, "O": 0.21, "Hf": 0.03, "Ti": 0.74, "Sn": 0.02}, "threshold_shift_V": 0.526, "largest_force_left_eV_per_angstrom": 0.1, "dopants": {"Sn": {"effective_coordination_number": 5.25, "oxygen_bond_angstrom": 2.028, "share_of_its_oxygens_on_Si": 0.31, "share_of_its_oxygens_on_Hf": 0.38}, "Ti": {"effective_coordination_number": 4.58, "oxygen_bond_angstrom": 1.893, "share_of_its_oxygens_on_Si": 0.24, "share_of_its_oxygens_on_Hf": 0.48}}, "Si_O_Si_bridges": 42, "oxygens_on_one_Si": 12, "O_O_bonds": 0}, "structure_from_the_learned_potentials": {"cell_angstrom": [10.5, 10.5, 31.0], "elements": "Si Si O O O Si O Si Si O O Si O O Si O O O O O O Si O O Si Si Si Si O O O Si O O O O Si O Si O O O O O Si O O O Si O O Si O Si O O Si O O O Si O Si O O O O O Si O Si O O O O Hf O Hf O Hf O O Hf O Hf Hf O O Hf O O O Hf O Hf O Hf O O O Hf O Hf O Hf Hf O Hf O O O O O O O O O O O O Hf O O O O Hf Hf O O Hf O O O Hf Hf Hf O Hf O O Hf O O O O Ti O O O Ti O Ti O O O O Sn O O Sn Sn Sn Sn O O Ti Ti O O O Sn O O O O O Ti O O O", "tags": "011011000100011110110110101111011001110111111100100100111010000011000100212111112222122221121212211111221112212111212121221212121222212221112211111111111111111111111111111111111111", "positions_angstrom": [[5.265, 9.789, 6.515], [7.572, 5.757, 9.586], [2.66, 8.642, 12.489], [4.364, 3.748, 6.92], [8.616, 5.17, 10.696], [1.672, 5.611, 12.645], [2.082, 4.79, 7.571], [4.171, 7.804, 8.529], [0.012, 1.104, 7.242], [4.874, 0.676, 12.055], [4.382, 6.175, 8.248], [0.307, 8.926, 6.251], [2.952, 1.602, 7.725], [0.958, 6.719, 13.585], [9.167, 9.177, 11.393], [3.736, 2.16, 19.771], [5.884, 8.632, 15.05], [5.263, 8.869, 7.893], [9.791, 2.854, 11.248], [9.055, 0.25, 11.035], [6.665, 4.502, 9.041], [3.67, 7.67, 11.678], [1.764, 2.932, 9.459], [0.81, 10.486, 6.354], [1.401, 9.544, 12.956], [8.231, 9.89, 6.488], [1.244, 0.646, 15.554], [6.684, 7.403, 11.974], [0.976, 4.975, 16.167], [10.49, 9.066, 12.332], [0.596, 0.721, 8.74], [2.106, 7.756, 17.232], [1.994, 4.372, 13.632], [3.448, 6.298, 5.879], [4.139, 8.991, 5.589], [7.263, 2.689, 16.506], [3.308, 1.06, 11.86], [7.687, 2.203, 9.912], [2.056, 1.378, 9.058], [3.02, 6.193, 11.931], [9.398, 8.298, 10.052], [1.947, 3.647, 18.124], [6.688, 6.831, 10.432], [4.156, 5.808, 15.665], [10.02, 4.362, 10.64], [7.62, 1.795, 12.536], [1.498, 8.148, 5.46], [10.365, 4.466, 9.047], [2.555, 2.972, 14.143], [6.758, 9.815, 5.829], [2.825, 8.132, 7.67], [6.342, 3.112, 9.839], [8.307, 6.558, 8.34], [2.994, 7.885, 6.063], [3.813, 8.013, 10.088], [2.997, 0.866, 10.262], [8.57, 1.772, 11.198], [8.932, 0.849, 6.879], [7.803, 8.602, 12.084], [9.318, 9.075, 5.561], [3.603, 5.219, 7.14], [0.397, 2.699, 7.132], [4.455, 2.186, 7.527], [5.073, 0.924, 6.69], [5.768, 3.256, 11.354], [0.667, 5.096, 11.487], [5.297, 2.321, 8.926], [10.45, 8.149, 7.669], [1.056, 3.74, 8.24], [5.161, 7.884, 12.257], [9.045, 8.014, 8.498], [8.076, 9.159, 7.921], [2.102, 5.665, 25.481], [0.324, 9.824, 20.101], [9.097, 5.665, 25.477], [9.171, 8.531, 20.176], [9.074, 9.783, 21.891], [3.88, 6.08, 21.446], [1.172, 9.826, 14.562], [7.331, 0.514, 21.369], [9.091, 2.855, 25.537], [2.096, 0.414, 25.487], [0.348, 1.706, 25.115], [0.352, 0.453, 23.531], [9.153, 3.124, 20.117], [9.104, 9.544, 24.017], [9.102, 0.416, 25.488], [0.348, 3.179, 23.728], [3.85, 6.955, 25.113], [4.236, 10.072, 19.648], [5.764, 7.081, 21.381], [5.599, 8.104, 25.54], [7.381, 5.836, 21.392], [5.595, 0.414, 25.473], [3.973, 0.732, 21.346], [7.357, 0.447, 23.53], [2.1, 4.292, 24.009], [9.028, 4.473, 21.772], [7.705, 7.006, 19.591], [8.025, 1.582, 19.221], [8.609, 1.542, 17.331], [5.564, 9.935, 21.916], [9.095, 4.29, 24.011], [7.335, 5.701, 23.531], [0.308, 5.936, 21.438], [5.302, 3.462, 19.806], [0.399, 2.116, 19.966], [5.592, 4.294, 24.013], [2.102, 2.857, 25.538], [5.659, 6.668, 18.326], [2.1, 8.107, 25.539], [3.752, 7.623, 20.093], [7.317, 4.428, 19.545], [5.836, 1.894, 21.064], [7.354, 8.425, 23.728], [6.007, 3.564, 14.307], [5.595, 5.662, 25.491], [2.034, 7.026, 21.799], [3.837, 0.445, 23.526], [0.242, 4.628, 19.823], [5.6, 9.536, 24.01], [5.592, 2.855, 25.538], [2.002, 4.532, 21.86], [3.85, 8.421, 23.72], [2.277, 9.833, 21.805], [3.844, 1.705, 25.107], [2.084, 3.289, 20.225], [3.846, 3.169, 23.712], [5.64, 4.55, 21.73], [7.349, 6.954, 25.115], [0.352, 8.425, 23.718], [0.354, 5.702, 23.526], [7.342, 3.175, 23.718], [0.37, 0.742, 21.474], [0.352, 6.958, 25.109], [2.101, 9.543, 24.011], [3.854, 5.698, 23.529], [5.661, 8.315, 19.679], [2.461, 0.657, 16.59], [3.75, 4.722, 19.965], [7.345, 1.708, 25.109], [9.104, 8.105, 25.54], [2.377, 6.315, 17.884], [7.297, 9.526, 20.01], [5.169, 0.966, 17.008], [5.493, 2.582, 16.034], [6.869, 5.98, 16.273], [9.048, 7.049, 21.693], [8.973, 7.807, 15.309], [9.554, 9.081, 16.44], [6.994, 6.245, 13.026], [0.258, 4.618, 17.828], [0.709, 7.83, 16.421], [5.55, 9.075, 17.586], [0.348, 7.295, 19.902], [9.008, 1.798, 21.622], [5.196, 7.304, 16.395], [9.68, 3.154, 17.884], [10.331, 0.525, 16.406], [3.727, 10.168, 17.7], [10.334, 6.333, 15.151], [3.206, 4.64, 16.928], [1.943, 8.492, 20.34], [9.218, 5.763, 17.66], [2.091, 8.973, 18.363], [6.175, 10.203, 15.813], [5.86, 2.103, 12.827], [9.167, 4.816, 14.606], [1.908, 0.488, 12.441], [3.381, 8.382, 16.401], [7.261, 5.08, 14.524], [4.969, 3.673, 17.656], [1.351, 2.002, 14.662], [5.75, 1.119, 14.65], [3.548, 3.152, 15.449], [3.417, 2.418, 12.853], [7.472, 5.821, 18.155], [9.165, 8.822, 18.092], [7.934, 10.352, 16.256], [2.177, 1.807, 21.688]]}, "structure_after_r2SCAN": {"cell_angstrom": [10.5, 10.5, 31.0], "elements": "Si Si O O O Si O Si Si O O Si O O Si O O O O O O Si O O Si Si Si Si O O O Si O O O O Si O Si O O O O O Si O O O Si O O Si O Si O O Si O O O Si O Si O O O O O Si O Si O O O O Hf O Hf O Hf O O Hf O Hf Hf O O Hf O O O Hf O Hf O Hf O O O Hf O Hf O Hf Hf O Hf O O O O O O O O O O O O Hf O O O O Hf Hf O O Hf O O O Hf Hf Hf O Hf O O Hf O O O O Ti O O O Ti O Ti O O O O Sn O O Sn Sn Sn Sn O O Ti Ti O O O Sn O O O O O Ti O O O", "tags": "011011000100011110110110101111011001110111111100100100111010000011000100212111112222122221121212211111221112212111212121221212121222212221112211111111111111111111111111111111111111", "positions_angstrom": [[5.265, 9.789, 6.515], [7.575, 5.754, 9.571], [2.667, 8.539, 12.475], [4.364, 3.748, 6.92], [8.6, 5.145, 10.691], [1.718, 5.545, 12.559], [2.082, 4.79, 7.571], [4.171, 7.804, 8.529], [0.012, 1.104, 7.242], [4.91, 0.553, 11.95], [4.382, 6.175, 8.248], [0.307, 8.926, 6.251], [2.952, 1.602, 7.725], [1.031, 6.638, 13.529], [9.171, 9.151, 11.363], [3.863, 2.006, 19.526], [5.993, 8.504, 14.838], [5.263, 8.869, 7.893], [9.801, 2.825, 11.21], [9.111, 0.209, 10.944], [6.665, 4.502, 9.041], [3.69, 7.606, 11.641], [1.771, 2.929, 9.461], [0.81, 10.486, 6.354], [1.415, 9.453, 12.903], [8.231, 9.89, 6.488], [1.306, 0.59, 15.46], [6.697, 7.394, 11.935], [1.076, 4.831, 15.974], [10.477, 9.02, 12.322], [0.596, 0.721, 8.74], [2.213, 7.631, 16.983], [2.068, 4.281, 13.497], [3.448, 6.298, 5.879], [4.139, 8.991, 5.589], [7.344, 2.595, 16.293], [3.347, 0.949, 11.786], [7.717, 2.178, 9.845], [2.056, 1.378, 9.058], [3.053, 6.121, 11.827], [9.409, 8.245, 10.051], [2.042, 3.512, 17.896], [6.688, 6.845, 10.39], [4.252, 5.679, 15.454], [10.006, 4.342, 10.623], [7.667, 1.698, 12.461], [1.498, 8.148, 5.46], [10.365, 4.466, 9.047], [2.613, 2.888, 14.018], [6.758, 9.815, 5.829], [2.825, 8.132, 7.67], [6.376, 3.096, 9.798], [8.307, 6.558, 8.34], [2.994, 7.885, 6.063], [3.817, 8.03, 10.079], [3.012, 0.806, 10.206], [8.606, 1.722, 11.119], [8.932, 0.849, 6.879], [7.792, 8.613, 12.052], [9.318, 9.075, 5.561], [3.603, 5.219, 7.14], [0.397, 2.699, 7.132], [4.455, 2.186, 7.527], [5.073, 0.924, 6.69], [5.816, 3.221, 11.317], [0.66, 5.073, 11.449], [5.297, 2.321, 8.926], [10.45, 8.149, 7.669], [1.056, 3.74, 8.24], [5.165, 7.814, 12.246], [9.045, 8.014, 8.498], [8.076, 9.159, 7.921], [2.215, 5.474, 25.203], [0.432, 9.661, 19.83], [9.21, 5.474, 25.2], [9.282, 8.364, 19.911], [9.183, 9.607, 21.615], [3.993, 5.913, 21.18], [1.201, 9.746, 14.51], [7.445, 0.353, 21.098], [9.203, 2.665, 25.259], [2.209, 0.224, 25.209], [0.461, 1.516, 24.837], [0.465, 0.262, 23.254], [9.254, 2.959, 19.887], [9.217, 9.353, 23.74], [9.215, 0.225, 25.211], [0.46, 2.988, 23.451], [3.962, 6.764, 24.836], [4.352, 9.931, 19.398], [5.882, 6.895, 21.105], [5.712, 7.914, 25.263], [7.5, 5.67, 21.125], [5.708, 0.224, 25.196], [4.09, 0.565, 21.092], [7.47, 0.257, 23.253], [2.213, 4.102, 23.732], [9.14, 4.303, 21.519], [7.844, 6.838, 19.329], [8.058, 1.45, 19.013], [8.65, 1.416, 17.125], [5.679, 9.723, 21.624], [9.208, 4.099, 23.734], [7.448, 5.51, 23.253], [0.414, 5.767, 21.175], [5.426, 3.295, 19.592], [0.498, 1.96, 19.725], [5.705, 4.104, 23.736], [2.215, 2.666, 25.26], [5.776, 6.542, 18.096], [2.212, 7.916, 25.261], [3.861, 7.479, 19.858], [7.426, 4.285, 19.299], [5.932, 1.719, 20.864], [7.467, 8.234, 23.451], [6.045, 3.449, 14.14], [5.708, 5.472, 25.214], [2.142, 6.85, 21.533], [3.95, 0.255, 23.248], [0.323, 4.471, 19.57], [5.713, 9.345, 23.732], [5.705, 2.664, 25.26], [2.106, 4.355, 21.589], [3.963, 8.23, 23.443], [2.378, 9.651, 21.542], [3.957, 1.515, 24.829], [2.197, 3.109, 19.971], [3.959, 2.978, 23.435], [5.75, 4.373, 21.469], [7.462, 6.763, 24.837], [0.465, 8.234, 23.441], [0.467, 5.511, 23.248], [7.455, 2.984, 23.441], [0.477, 0.57, 21.206], [0.465, 6.768, 24.831], [2.214, 9.352, 23.734], [3.966, 5.507, 23.252], [5.758, 8.197, 19.461], [2.542, 0.588, 16.47], [3.868, 4.565, 19.703], [7.458, 1.518, 24.832], [9.217, 7.914, 25.263], [2.533, 6.212, 17.662], [7.421, 9.371, 19.733], [5.271, 0.83, 16.832], [5.565, 2.461, 15.848], [6.958, 5.853, 16.046], [9.16, 6.879, 21.432], [9.053, 7.707, 15.093], [9.644, 8.986, 16.191], [7.054, 6.21, 12.943], [0.334, 4.449, 17.602], [0.781, 7.675, 16.247], [5.63, 8.93, 17.352], [0.459, 7.125, 19.631], [9.118, 1.624, 21.377], [5.29, 7.176, 16.163], [9.744, 2.998, 17.671], [10.396, 0.467, 16.294], [3.83, 10.024, 17.464], [10.364, 6.181, 15.037], [3.325, 4.536, 16.755], [2.043, 8.318, 20.081], [9.315, 5.614, 17.343], [2.216, 8.836, 18.122], [6.26, 10.072, 15.6], [5.898, 1.99, 12.701], [9.238, 4.674, 14.381], [1.952, 0.382, 12.38], [3.468, 8.272, 16.132], [7.334, 4.925, 14.319], [5.083, 3.561, 17.453], [1.406, 1.932, 14.553], [5.78, 1.004, 14.488], [3.629, 3.041, 15.301], [3.473, 2.309, 12.749], [7.568, 5.678, 17.905], [9.257, 8.692, 17.835], [8.018, 10.239, 16.022], [2.29, 1.621, 21.42]]}, "run_times": ["melt and quench of 2 cells with the learned potential PET-MAD, 64 runs (180 atoms): 2,502 to 6,397 s each on 4 vCPUs (AMD EPYC, Intel Xeon).", "r²SCAN relaxation, 127 runs (180 atoms): 124 to 801 s each on 16 vCPUs (AMD EPYC, Intel Xeon).", "HSE06 single point, 4 runs (180 atoms): 538 to 1,555 s each on 16 vCPUs (AMD EPYC, Intel Xeon)."]}